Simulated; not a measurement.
{"material": "amorphous SiO₂/largely crystalline HfO₂ with an oxide layer of 75% Ta and 25% Mg", "family": "dipole layers between amorphous silica and largely crystalline hafnia", "design": {"dopant": "Mg", "codopant": "Ta", "share": 75}, "added_cations_1e14_per_cm2": {"Mg": 1.81, "Ta": 5.44}, "method": "Learned potentials made this structure. NEP89 quenched the two films, and PET-MAD relaxed them, and then, with every mass set to 25 u, melted the middle of the stack at 5000 K, held it at 3200 K for 4.5 ps, cooled it to 1400 K in 9 ps and then to 100 K, and relaxed it. r²SCAN at 500 eV (PAW, Γ point, dipole correction) then relaxed it for up to 12 steps, towards 0.12 eV/Å. Atoms tagged 0 stayed where the potentials put them, and those tagged 2 moved as one body. The undoped stacks' and crystalline oxides' values were calculated beforehand in the DFT code, with the same PAW files. A threshold shift is the vacuum step of a blank, which is the same stack with a layer of HfO₂, less this stack's.", "check_against_measurements": "This method missed its check: for six elements, differences between mean shifts were 0.32 V off, where 0.25 was allowed and predicting no change gives 0.44. That supports a large change's direction, and not its size. The other quantities are unchecked.", "limits": "There is no silicon channel, gate metal or fixed charge, and the layer was put at the interface by hand. The potentials have no explicit long-range electrostatics. PET-MAD's energies favour large dipoles more than r²SCAN's do, so it probably exaggerates differences between layers. The slab's free faces can set its gap. The melt's height is fixed by an assumed volume for each oxide, which the added thickness mostly repeats.", "note": "This is one small glass. Its step scatters from glass to glass by 0.6 to 1.2 V, depending on the layer, so only the mean of many is a prediction. A state's shares are as the DFT code divides it among the atoms, and another division would give other shares.", "zero_of_the_shifts": "The blank only adds HfO₂ to HfO₂, which should shift nothing, yet its vacuum step lies 0.26 ± 0.05 V from that of the stack with no layer, for an unknown cause. So the zero of these shifts is unsure by about that much, and those from the blank were mostly more negative than the measured ones. This layer's mean shift is negative from the blank and positive from the stack with no layer, so the calculation doesn't show which way it moves a threshold.", "threshold_shift_of_all_cells_V": {"mean": -0.148, "standard_error": 0.067, "cells": 127, "mean_from_the_stack_with_no_layer": 0.116}, "r2SCAN": {"vacuum_step_hafnia_less_silica_eV": -1.634, "slab_gap_eV": 2.881, "highest_filled_state_shares": {"Si": 0.05, "O": 0.94, "Hf": 0.0, "Ta": 0.0, "Mg": 0.02}, "lowest_empty_state_shares": {"Si": 0.02, "O": 0.33, "Hf": 0.03, "Ta": 0.62, "Mg": 0.0}, "threshold_shift_V": -0.449, "largest_force_left_eV_per_angstrom": 0.095, "dopants": {"Mg": {"effective_coordination_number": 3.71, "oxygen_bond_angstrom": 1.978, "share_of_its_oxygens_on_Si": 0.88, "share_of_its_oxygens_on_Hf": 0.5}, "Ta": {"effective_coordination_number": 4.83, "oxygen_bond_angstrom": 1.936, "share_of_its_oxygens_on_Si": 0.36, "share_of_its_oxygens_on_Hf": 0.57}}, "Si_O_Si_bridges": 38, "oxygens_on_one_Si": 20, "O_O_bonds": 0}, "structure_from_the_learned_potentials": {"cell_angstrom": [10.5, 10.5, 29.0], "elements": "Si Si Si O O Si O Si O O O O O Si O Si O Si O O O Si O O Si O O O O O Si Si Si O Si Si O Si O O O O Si O Si O O O O O Si Si O O O Si Si O O O Si O O Si O O O O O O O O Hf O O O Hf O O O O O O O O O O O Hf Hf O O O O Hf O Hf Hf Hf Hf Hf O O O O Hf O Hf O Hf Hf O O O O Hf O O Hf O Hf Hf Hf O O Hf Hf O Hf Hf O O O O Hf O O O O O O O O O O O O O O Ta Mg O Mg O O Ta O O O Ta Ta O O O O Ta O Ta O", "tags": "1000001001111010101000100000111111001100000110100011111111101111011010001222122122122221111112211121212112121222112111222112211122122121112212211111111111111111111111111", "positions_angstrom": [[4.524, 10.239, 12.449], [4.351, 6.326, 8.645], [2.448, 8.462, 7.796], [2.838, 4.144, 5.956], [7.627, 9.33, 5.098], [5.653, 1.527, 7.545], [4.98, 0.953, 8.884], [7.677, 0.293, 5.792], [6.146, 0.677, 6.226], [0.168, 3.375, 12.966], [7.266, 9.0, 13.39], [4.024, 6.159, 10.236], [2.954, 5.069, 12.627], [7.079, 5.138, 5.898], [8.868, 1.18, 9.567], [1.261, 4.443, 6.206], [0.011, 1.218, 11.44], [0.442, 7.311, 6.146], [4.849, 8.692, 12.73], [1.574, 8.473, 6.412], [0.241, 3.421, 5.404], [9.214, 2.897, 5.721], [8.351, 2.865, 11.489], [8.537, 1.519, 5.062], [8.112, 7.9, 5.728], [5.745, 7.101, 8.486], [7.882, 7.853, 7.349], [10.353, 6.924, 7.597], [10.446, 3.24, 9.852], [4.13, 10.291, 10.884], [9.898, 6.963, 9.21], [1.084, 8.397, 10.722], [9.599, 5.829, 14.482], [0.262, 5.776, 9.866], [7.291, 6.694, 8.338], [4.309, 4.074, 6.634], [5.929, 6.456, 13.159], [5.998, 7.975, 13.604], [3.362, 9.729, 8.144], [4.557, 2.524, 6.947], [8.149, 4.062, 5.337], [8.451, 0.153, 7.21], [8.473, 1.536, 8.079], [10.04, 8.291, 10.137], [3.631, 0.228, 9.396], [7.405, 5.312, 7.49], [1.748, 8.313, 9.23], [3.285, 7.091, 7.71], [7.002, 2.208, 8.148], [9.685, 7.836, 5.294], [6.751, 5.153, 16.872], [9.552, 2.183, 10.623], [8.327, 6.574, 9.528], [2.377, 4.168, 10.183], [8.111, 9.765, 15.722], [1.559, 0.87, 11.178], [2.603, 9.736, 14.705], [1.514, 9.785, 11.452], [2.402, 1.872, 12.126], [4.376, 4.826, 8.069], [3.574, 4.834, 11.079], [4.878, 3.926, 11.511], [1.268, 0.118, 15.17], [0.95, 4.409, 9.431], [0.984, 4.418, 7.825], [2.248, 1.046, 9.681], [3.383, 0.083, 13.541], [9.368, 2.627, 7.319], [7.55, 3.749, 17.094], [7.318, 6.586, 5.164], [1.026, 5.926, 5.568], [5.529, 4.662, 5.709], [6.245, 9.733, 19.748], [3.808, 6.394, 22.116], [6.295, 1.148, 23.875], [3.808, 9.893, 22.118], [6.418, 3.14, 19.887], [6.338, 6.394, 21.918], [1.09, 6.39, 21.939], [5.132, 4.706, 20.278], [6.294, 4.645, 23.872], [3.496, 1.14, 23.936], [5.407, 1.198, 20.279], [8.735, 8.142, 23.938], [1.05, 4.64, 23.895], [6.295, 8.15, 23.868], [9.065, 2.887, 22.124], [0.093, 5.711, 17.925], [9.656, 9.845, 19.365], [3.766, 5.22, 18.489], [5.174, 8.047, 20.239], [7.768, 4.941, 19.882], [8.962, 7.153, 15.123], [6.337, 9.901, 21.914], [2.347, 6.391, 23.519], [2.343, 8.224, 14.454], [2.2, 3.213, 13.503], [7.554, 1.633, 17.251], [10.182, 1.139, 22.418], [0.735, 6.404, 19.786], [7.588, 9.892, 23.503], [2.615, 1.473, 17.271], [1.092, 9.892, 21.938], [3.636, 9.856, 15.971], [2.598, 1.083, 19.976], [2.347, 2.889, 23.518], [6.54, 8.363, 17.765], [10.18, 4.638, 22.421], [8.196, 2.572, 19.116], [7.588, 6.392, 23.505], [2.347, 9.891, 23.519], [9.064, 9.89, 22.122], [9.323, 4.367, 15.252], [3.032, 3.377, 19.119], [6.34, 2.89, 21.916], [1.204, 2.546, 19.84], [5.756, 5.575, 18.102], [7.798, 0.109, 18.675], [7.588, 2.888, 23.504], [3.495, 8.141, 23.935], [4.926, 4.643, 22.399], [5.306, 4.624, 13.72], [6.647, 6.673, 19.826], [1.092, 2.885, 21.936], [3.81, 2.892, 22.12], [9.075, 4.337, 18.497], [0.998, 4.6, 16.392], [0.378, 3.105, 17.942], [4.925, 8.145, 22.397], [4.927, 1.143, 22.398], [2.593, 6.315, 19.566], [1.051, 8.142, 23.896], [8.734, 4.638, 23.936], [10.283, 1.127, 20.296], [10.181, 8.141, 22.421], [3.836, 7.284, 17.458], [5.514, 2.49, 18.16], [0.436, 0.109, 18.015], [1.051, 1.143, 23.896], [8.737, 1.138, 23.937], [10.469, 8.183, 20.249], [9.065, 6.391, 22.126], [3.494, 4.643, 23.934], [6.416, 1.138, 15.642], [5.971, 5.212, 15.521], [6.858, 3.479, 13.419], [9.486, 8.49, 17.754], [7.774, 8.306, 20.037], [9.34, 1.606, 16.447], [7.287, 0.264, 14.22], [1.991, 6.768, 13.363], [1.461, 7.24, 11.686], [6.303, 2.536, 11.742], [8.602, 1.453, 13.769], [5.853, 0.733, 12.724], [3.847, 1.458, 18.643], [1.264, 2.874, 15.357], [2.818, 4.882, 16.792], [4.748, 10.166, 18.295], [0.732, 1.264, 16.563], [4.763, 8.665, 16.858], [3.94, 3.352, 14.36], [8.949, 5.411, 13.063], [0.749, 5.811, 14.671], [7.992, 6.135, 17.351], [8.179, 8.108, 16.608], [5.77, 8.132, 15.262], [8.891, 3.469, 13.394], [10.482, 4.506, 20.227]]}, "structure_after_r2SCAN": {"cell_angstrom": [10.5, 10.5, 29.0], "elements": "Si Si Si O O Si O Si O O O O O Si O Si O Si O O O Si O O Si O O O O O Si Si Si O Si Si O Si O O O O Si O Si O O O O O Si Si O O O Si Si O O O Si O O Si O O O O O O O O Hf O O O Hf O O O O O O O O O O O Hf Hf O O O O Hf O Hf Hf Hf Hf Hf O O O O Hf O Hf O Hf Hf O O O O Hf O O Hf O Hf Hf Hf O O Hf Hf O Hf Hf O O O O Hf O O O O O O O O O O O O O O Ta Mg O Mg O O Ta O O O Ta Ta O O O O Ta O Ta O", "tags": "1000001001111010101000100000111111001100000110100011111111101111011010001222122122122221111112211121212112121222112111222112211122122121112212211111111111111111111111111", "positions_angstrom": [[4.532, 10.16, 12.469], [4.351, 6.326, 8.645], [2.448, 8.462, 7.796], [2.838, 4.144, 5.956], [7.627, 9.33, 5.098], [5.653, 1.527, 7.545], [4.992, 0.943, 8.894], [7.677, 0.293, 5.792], [6.146, 0.677, 6.226], [0.167, 3.281, 12.975], [7.297, 8.905, 13.409], [4.035, 6.131, 10.238], [2.975, 5.013, 12.618], [7.079, 5.138, 5.898], [8.882, 1.161, 9.557], [1.261, 4.443, 6.206], [0.031, 1.159, 11.423], [0.442, 7.311, 6.146], [4.867, 8.623, 12.785], [1.574, 8.473, 6.412], [0.241, 3.421, 5.404], [9.214, 2.897, 5.721], [8.372, 2.794, 11.499], [8.537, 1.519, 5.062], [8.112, 7.9, 5.728], [5.745, 7.101, 8.486], [7.882, 7.853, 7.349], [10.353, 6.924, 7.597], [10.464, 3.215, 9.865], [4.165, 10.222, 10.891], [9.901, 6.944, 9.208], [1.099, 8.357, 10.725], [9.643, 5.712, 14.507], [0.26, 5.754, 9.866], [7.291, 6.694, 8.338], [4.309, 4.074, 6.634], [5.957, 6.373, 13.156], [6.031, 7.884, 13.625], [3.362, 9.729, 8.144], [4.557, 2.524, 6.947], [8.149, 4.062, 5.337], [8.451, 0.153, 7.21], [8.473, 1.536, 8.079], [10.056, 8.265, 10.147], [3.657, 0.199, 9.41], [7.405, 5.312, 7.49], [1.762, 8.304, 9.234], [3.285, 7.091, 7.71], [7.002, 2.208, 8.148], [9.685, 7.836, 5.294], [6.806, 5.013, 16.87], [9.582, 2.141, 10.618], [8.329, 6.567, 9.524], [2.38, 4.14, 10.174], [8.107, 9.66, 15.754], [1.583, 0.816, 11.191], [2.627, 9.625, 14.726], [1.543, 9.735, 11.469], [2.427, 1.813, 12.146], [4.376, 4.826, 8.069], [3.584, 4.793, 11.065], [4.883, 3.87, 11.486], [1.296, -0.004, 15.203], [0.953, 4.391, 9.427], [0.984, 4.418, 7.825], [2.279, 1.014, 9.706], [3.375, -0.01, 13.551], [9.368, 2.627, 7.319], [7.588, 3.604, 17.118], [7.318, 6.586, 5.164], [1.026, 5.926, 5.568], [5.529, 4.662, 5.709], [6.295, 9.595, 19.766], [3.886, 6.245, 22.133], [6.373, 0.999, 23.892], [3.886, 9.744, 22.134], [6.479, 2.996, 19.902], [6.416, 6.245, 21.935], [1.168, 6.241, 21.956], [5.195, 4.562, 20.29], [6.372, 4.496, 23.889], [3.574, 0.991, 23.953], [5.464, 1.052, 20.297], [8.813, 7.993, 23.955], [1.128, 4.492, 23.912], [6.373, 8.001, 23.885], [9.142, 2.738, 22.141], [0.142, 5.578, 17.958], [9.709, 9.693, 19.387], [3.83, 5.06, 18.502], [5.241, 7.9, 20.254], [7.831, 4.809, 19.896], [9.032, 7.05, 15.144], [6.415, 9.752, 21.931], [2.425, 6.242, 23.536], [2.343, 8.117, 14.469], [2.201, 3.155, 13.513], [7.587, 1.481, 17.276], [10.26, 0.99, 22.435], [0.81, 6.253, 19.807], [7.666, 9.743, 23.52], [2.655, 1.327, 17.28], [1.17, 9.743, 21.955], [3.697, 9.717, 15.965], [2.658, 0.942, 19.996], [2.424, 2.74, 23.535], [6.584, 8.204, 17.798], [10.257, 4.49, 22.438], [8.247, 2.434, 19.119], [7.666, 6.243, 23.522], [2.425, 9.742, 23.536], [9.142, 9.741, 22.139], [9.339, 4.264, 15.279], [3.09, 3.222, 19.135], [6.417, 2.741, 21.933], [1.255, 2.397, 19.86], [5.809, 5.424, 18.102], [7.851, -0.026, 18.712], [7.665, 2.739, 23.522], [3.573, 7.992, 23.952], [5.004, 4.494, 22.416], [5.315, 4.544, 13.713], [6.711, 6.54, 19.831], [1.17, 2.736, 21.953], [3.888, 2.743, 22.137], [9.122, 4.204, 18.51], [1.043, 4.482, 16.42], [0.444, 2.964, 17.948], [5.003, 7.996, 22.414], [5.005, 0.994, 22.415], [2.662, 6.147, 19.588], [1.129, 7.994, 23.913], [8.812, 4.489, 23.953], [10.338, 0.985, 20.313], [10.258, 7.992, 22.438], [3.883, 7.13, 17.469], [5.568, 2.338, 18.188], [0.469, -0.02, 18.031], [1.129, 0.994, 23.912], [8.815, 0.989, 23.954], [10.544, 8.037, 20.256], [9.143, 6.242, 22.143], [3.572, 4.494, 23.95], [6.423, 1.022, 15.663], [6.03, 5.073, 15.514], [6.851, 3.389, 13.394], [9.528, 8.361, 17.764], [7.84, 8.171, 20.057], [9.368, 1.488, 16.465], [7.294, 0.173, 14.234], [1.995, 6.68, 13.352], [1.484, 7.191, 11.677], [6.301, 2.47, 11.717], [8.61, 1.364, 13.794], [5.858, 0.651, 12.752], [3.888, 1.315, 18.647], [1.294, 2.765, 15.372], [2.86, 4.727, 16.825], [4.797, 10.016, 18.311], [0.758, 1.153, 16.587], [4.801, 8.521, 16.882], [3.94, 3.293, 14.364], [8.967, 5.316, 13.094], [0.799, 5.667, 14.673], [8.045, 6.0, 17.348], [8.215, 7.992, 16.62], [5.826, 7.993, 15.286], [8.887, 3.378, 13.396], [10.553, 4.351, 20.242]]}, "run_times": ["melt and quench of 2 cells with the learned potential PET-MAD, 64 runs (169 atoms): 2,224 to 4,476 s each on 4 vCPUs (AMD EPYC, Intel Xeon).", "r²SCAN relaxation, 128 runs (169 atoms): 119 to 1,225 s each on 16 vCPUs (AMD EPYC, Intel Xeon).", "HSE06 single point, 4 runs (169 atoms): 440 to 830 s each on 16 vCPUs (AMD EPYC, Intel Xeon)."]}